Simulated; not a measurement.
{"formula": "BaMn2O(PO4)2", "space_group": "C2", "property": "vacancy", "of": {"defect": "O vacancy", "site": ["O", "2b", 0, 0.6779, 0.5], "charge": 0}, "method": {"name": "r²SCAN+U (U = 1.7 eV on Mn) supercell, relaxed in a fixed cell", "program": "dft", "known_error": ""}, "notes": ["It is in a ferromagnetic supercell of 84 atoms that repeats every 10.2 Å.", "With a U, the energy of elemental O has a shift that is fitted to measured formation enthalpies.", "In the compound the chemical potential of O is at most its element's, and wherever it is lower, the vacancy costs less by as much.", "Only the neutral defect was calculated, though in a crystal with a gap a charged one may cost less.", "An element's sites are numbered in the order in which the structure lists them.", "The remaining notes are on the crystal's structure and ground state.", "In our tests on oxides, the gap in r²SCAN with a U missed measured ones by 0.5 eV on average, and was about as often too wide as too narrow.", "r²SCAN+U can choose the wrong magnetic order, or give one to a crystal that really has none."], "caution": "The crystal's structure or ground state is in some doubt; see the notes after the results.", "values": {"formation_energy_with_its_atom_put_in_its_element_eV": 0.84, "element_as": "O₂'s fitted energy", "change_of_net_moment_muB": 2.0}, "structure": {"cell": {"a": 8.942, "b": 4.941, "c": 8.478, "beta": 94.84}, "sites": [["Ba", "2a", 0, 0, 0], ["Mn", "4c", 0.1456, 0.4986, 0.6187], ["P", "4c", 0.1659, 0.4821, 0.2549], ["O", "2b", 0, 0.6779, 0.5], ["O", "4c", 0.0061, 0.4435, 0.7853], ["O", "4c", 0.2126, 0.3465, 0.4185], ["O", "4c", 0.2009, 0.787, 0.2568], ["O", "4c", 0.2527, 0.8309, 0.8671]], "relaxed_in": "r²SCAN+U (U = 1.7 eV on Mn)", "starting_structure": "a calculated one from the Materials Project"}, "ground_state": {"method": "r²SCAN+U", "program": "dft", "energy_above_hull_meV_per_atom": 30, "magnetic_order": "ferromagnetic", "kind_of_order_is_decided_in_this_method": false}, "notes_on_the_results": {"notes": ["Of the sites that DFT relaxed, the cheapest is O1.", "Relaxing moves the nearest atoms: 2 Mn by 0.16 to 0.32 Å outwards. The distances that shorten by 0.4 Å or more, to under 3.6 Å, are 1 Mn–O from 2.78 to 2.09 Å, 1 Mn–O from 3.28 to 2.16 Å, 1 Mn–O from 2.78 to 2.25 Å, 1 Mn–O from 3.99 to 3.48 Å, 1 O–O from 3.76 to 2.86 Å, 1 O–O from 4.15 to 3.03 Å and 3 more, which may include new bonds. Further out, 2 O move by 1.1 to 1.4 Å.", "The crystal's gap in r²SCAN+U is 1.77 eV, and the vacancy leaves 1.0 electrons in it, about 0.4 eV above the valence band.", "Taken as a simple anion's, the vacancy frees two electrons. A U can hold them on single atoms, so relaxations were started with them on chosen atoms, and with none chosen. In the lowest, they go mainly to 2 Mn at 1.8 Å from the empty site. The moment within those atoms' spheres is 4.1 μB, against 3.3 in the crystal. Every start ended in that state. Other placements may be lower.", "A learned potential (PET-OMat) gave DFT its first guess. It also pushed the atoms around this vacancy to look for other minima, and the lowest that it reached in that way led DFT to a higher form. Also relaxed: O1 from a pushed guess, 0.08 eV higher (its largest move is O's 1.32 Å, its shortest new contact is Mn–O at 2.08 Å and its highest filled level lies about 0.4 eV above the valence band). O2 doesn't count, since on relaxing a neighbour moves into the vacancy. Further sites were relaxed only with that potential, which puts O3, O5 and O4 higher, though it can misrank them.", "The remaining notes are on the crystal's structure and ground state.", "The magnetic order is undecided, since the lowest states are too close to rank with confidence."]}, "run_times": {"this_property": ["The learned potential PET-OMat, relaxations of a supercell with a vacancy (83 atoms, 5 defect positions): 3.4 min on 16 vCPUs (AMD EPYC).", "r²SCAN+U relaxation in a fixed cell, 10 runs (8 k-points, spin-polarised): from 75 s (83 atoms, 6 steps) to 2.4 min (83 atoms, 7 steps) on 16 vCPUs (AMD EPYC), summing to 18 min.", "r²SCAN+U single point (14 atoms, 48 k-points, spin-polarised): 35 s on 4 vCPUs (AMD EPYC).", "r²SCAN+U single point, 3 runs (spin-polarised): from 23 s (14 atoms, 108 k-points) to 2.1 min (83 atoms, 18 k-points) on 16 vCPUs (AMD EPYC), summing to 4.3 min.", "Together these used 6.8 vCPU-hours.", "Its runs, timed or not, include those on the perfect crystal, but not any shared ones behind its element's energy."]}}